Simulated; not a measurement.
{"formula": "Mg6Sn5Bi", "space_group": "Immm", "property": "Bader charges", "method": {"name": "r²SCAN, with Bader's analysis of the density", "program": "our DFT code", "known_error": "In our tests on over 100 crystals, our DFT code's and VASP's mean charges of an element differed by 0.01 e in the median, and by about 0.3 e at most, in perchlorates, where our DFT code's match a calculation with all the electrons."}, "notes": ["A Bader charge is not an oxidation state: in a salt it's usually smaller, and in an alloy it also counts how the atoms share the space.", "Our own script averages the atoms' charges, and gives any maximum of the density on a bond between two like atoms of a non-metal or metalloid to those atoms.", "Electrons between the atoms, as in an electride, count as an atom's unless the density has a maximum there.", "The values leave out spin–orbit coupling.", "The remaining notes are on the crystal's structure and ground state.", "r²SCAN puts grey tin, the reference for Sn, about 0.1 eV per atom too far below white tin, the metal (against the real difference in Mehl et al., arXiv:2010.07168). So a metal's formation energy can be about 0.1 eV too high for each Sn atom, as our fit to measured intermetallics also finds, with a wide scatter. That changes its energy above the hull only where elemental Sn is a competing phase."], "values": {"mean_charges_e": {"Mg": 1.46, "Sn": -1.45, "Bi": -1.5}, "mean_basin_volumes_Å3": {"Mg": 8.1, "Sn": 39.4, "Bi": 42.6}}, "structure": {"cell": {"a": 4.641, "b": 8.497, "c": 14.62}, "sites": [["Mg", "4g", 0, 0.2452, 0], ["Mg", "8l", 0, 0.2504, 0.3321], ["Sn", "2b", 0, 0.5, 0.5], ["Sn", "4i", 0, 0, 0.1648], ["Sn", "4j", 0.5, 0, 0.3259], ["Bi", "2c", 0.5, 0.5, 0]], "relaxed_in": "r²SCAN", "starting_structure": "a calculated one from the Alexandria database"}, "ground_state": {"method": "r²SCAN", "program": "our DFT code", "energy_above_hull_meV_per_atom": 142, "magnetic_order": "none"}, "run_times": {"this_property": ["Our DFT code, r²SCAN single point with Bader charges (12 atoms, 324 k-points): 18 s on 16 vCPUs (AMD EPYC)."]}}